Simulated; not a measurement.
{"formula": "BiVO3F", "space_group": "P2_1/c", "property": "electric field gradients and quadrupole couplings", "method": {"name": "r²SCAN+U (U = 1 eV on V)", "program": "dft", "known_error": "In our tests on 74 crystals, none a known magnet or with a U, 83 quadrupole couplings lay typically 10% from the measured ones, but small ones can be far off, and in four salts with nearly degenerate d orbitals Fe's Mössbauer splittings were mostly 1.6 to 3 times too large."}, "notes": ["The gradients are for atoms at rest. Vzz is the tensor's principal value of largest size. A coupling is the size of eQVzz/h, for the isotope's tabulated quadrupole moment Q (Stone, IAEA, INDC(NDS)-0833, 2021, and for Bi arXiv:2503.19488). A site's number counts its element's sites in the structure's order. The gradients are calculated with harder PAW data than usual, which can change the gradients at elements other than Bi by about a tenth.", "Spin–orbit coupling is left out, which can move the gradients at and beside Bi. In our tests it moved some heavy elements' by next to nothing, and Bi's in Bi₂Se₃ by over half.", "The gradients are those of the magnetic state, whose order, uneven filling of the orbitals or slight distortion can give a site a gradient or an asymmetry that the structure's symmetry forbids. Where it makes a site's atoms differ, the largest is given. An NQR line leaves out the hyperfine field of that order, which would split it.", "The remaining notes are on the crystal's structure and ground state.", "r²SCAN+U can choose the wrong magnetic order, or give one to a crystal that really has none.", "A U can give moments to a compound with one d electron that really has none, as it does the metal SrVO₃, and VO₂, whose ions really pair."], "caution": "Some of these results are doubtful; see the notes after them.", "values": {"sites": {"Bi": {"Vzz_1e21_V_per_m2": -43.1, "asymmetry": 0.13, "Vzz_axis": "at 47° to its shortest bond (to O)", "isotope": "209Bi", "quadrupole_coupling_size_MHz": 440, "highest_NQR_line_MHz": 73.2}, "V": {"Vzz_1e21_V_per_m2": 7.55, "asymmetry": 0.34, "isotope": "51V", "quadrupole_coupling_size_MHz": 9.5, "highest_NQR_line_MHz": 2.01}, "O1": {"Vzz_1e21_V_per_m2": -1.7, "asymmetry": 0.22, "isotope": "17O", "quadrupole_coupling_size_MHz": 1.05, "highest_NQR_line_MHz": 0.313}, "O2": {"Vzz_1e21_V_per_m2": 5.55, "asymmetry": 0.93, "isotope": "17O", "quadrupole_coupling_size_MHz": 3.44, "highest_NQR_line_MHz": 0.92}, "O3": {"Vzz_1e21_V_per_m2": -8.05, "asymmetry": 0.61, "isotope": "17O", "quadrupole_coupling_size_MHz": 4.98, "highest_NQR_line_MHz": 1.41}, "F": {"Vzz_1e21_V_per_m2": 4.68, "asymmetry": 0.93}}}, "structure": {"cell": {"a": 5.285, "b": 4.962, "c": 13.217, "beta": 107.32}, "sites": [["Bi", "4e", 0.222, 0.2026, 0.1684], ["V", "4e", 0.3717, 0.2222, 0.428], ["O", "4e", 0.0779, 0.1234, 0.3506], ["O", "4e", 0.3987, 0.0766, 0.5673], ["O", "4e", 0.4611, 0.0987, 0.8079], ["F", "4e", 0.2634, 0.5581, 0.4855]], "relaxed_in": "r²SCAN+U (U = 1 eV on V)", "starting_structure": "a calculated one from the Open Quantum Materials Database"}, "ground_state": {"method": "r²SCAN+U", "program": "dft", "energy_above_hull_meV_per_atom": 3, "magnetic_order": "ferromagnetic", "kind_of_order_is_decided_in_this_method": false}, "notes_on_the_results": {"notes": ["Among the atoms of Bi, Vzz lies along 2 different directions.", "By Löwdin's projections, Bi's p orbital along the axis of Vzz holds 0.62 electrons, and the two across it 0.48 each on average. These counts move charge from anions to cations, so they compare only between sites with like neighbours, and to about 0.03 electron. In our tests an imbalance of under 0.2 electron followed the gradient poorly.", "Where the asymmetry is near 1, Vzz's sign and axis say little.", "The remaining notes are on the crystal's structure and ground state.", "The magnetic order is undecided, since the lowest states are too close to rank with confidence.", "The gap depends on the order: in r²SCAN+U and on the same k-points, another state, with opposed spins and no net moment, has a gap that is 0.13 eV wider.", "The electrons with a U may settle in several states, and this is the lowest that a search found in this cell."]}, "run_times": {"this_property": ["r²SCAN+U single point with electric field gradients (24 atoms, 128 k-points, spin-polarised, 800 eV cutoff): 86 s on 16 vCPUs (AMD EPYC).", "r²SCAN+U single point (24 atoms, 128 k-points, spin-polarised): 49 s on 16 vCPUs (AMD EPYC).", "Together these used 36 vCPU-minutes."]}}